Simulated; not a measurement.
{"formula": "FeIn2O4", "space_group": "I4_1/amd", "property": "orbital make-up of the electronic states", "method": {"name": "r²SCAN+U (U = 2.5 eV on Fe), with Löwdin's projections of the states", "program": "our DFT code", "known_error": "In our tests on eleven compounds of Cr to Ni, VASP's U, which acts on other orbitals than our DFT code's, gave the d states 1 to 9 points more of the valence edge, in one made the lowest empty state another band's, and moved the d states' centre up by up to 0.4 eV and the anion's p down by up to 0.6 in the five where those were compared, while another choice of orbitals often changes a share by 10 to 60% of itself."}, "notes": ["Our DFT code projects the states on free atoms' orbitals, made orthogonal by Löwdin's method, and our own script averages over energy, so counts and shares are approximate.", "A shell's centre is the mean energy of the middle 80% of its filled states, over all its element's atoms, and its marks are the means around their 10% and 90% points. Its count includes its share of the bonds, so a formally empty shell has one too.", "What a shell has below the lowest energy that is counted, as in the 2s bands of N, O and F, is left out, so its count can be short.", "Energies are from the valence-band top, and states are counted down to −12 eV, or −17 for In 5s. A shell may have gaps between its marks, so its centre is a mean and needn't be a level. Weight in a distant band can pull a mark far out, and the centre too.", "The U lowers the filled states of the shell that it acts on and raises the empty ones, so these figures depend on its size.", "The shares of the highest filled and the lowest empty state are means over any states that are degenerate with them. Those within 0.3 eV can differ, since a flatter band nearby can outweigh that state.", "These states are calculated without spin–orbit coupling, which would split In 5p.", "The remaining notes are on the crystal's structure and ground state.", "In our tests on oxides, the gap in r²SCAN with a U missed measured ones by 0.5 eV on average, and was about as often too wide as too narrow.", "r²SCAN+U can choose the wrong magnetic order, or give one to a crystal that really has none."], "caution": "Some of these results are doubtful; see the notes after them.", "values": {"filled_shells": {"Fe 3d": {"electrons_per_atom": 6.2, "centre_eV": -3.59, "lower_mark_eV": -5.9, "upper_mark_eV": -0.5}, "In 5s": {"electrons_per_atom": 0.5, "centre_eV": -6.25, "lower_mark_eV": -6.8, "upper_mark_eV": -4.3}, "In 5p": {"electrons_per_atom": 0.7, "centre_eV": -4.64, "lower_mark_eV": -6.3, "upper_mark_eV": -2.9}, "O 2p": {"electrons_per_atom": 5.0, "centre_eV": -3.82, "lower_mark_eV": -6.3, "upper_mark_eV": -2.0}}, "shares_within_0.3_eV_of_the_valence_band_top_percent": {"Fe 3d": 86, "O 2p": 12, "In 5s": 1, "In 5p": 1, "the rest": 1}, "shares_within_0.3_eV_of_the_conduction_band_bottom_percent": {"In 5s": 34, "O 2p": 8, "In 5p": 3, "the rest": 54}, "shares_of_the_highest_filled_state_percent": {"Fe 3d": 80, "O 2p": 19, "the rest": 1}, "shares_of_the_lowest_empty_state_percent": {"In 5s": 37, "O 2p": 4, "the rest": 59}}, "structure": {"origin_choice": 2, "cell": {"a": 6.308, "c": 9.142}, "sites": [["Fe", "4a", 0, 0.75, 0.125], ["In", "8d", 0, 0, 0.5], ["O", "16h", 0, 0.0119, 0.261]], "relaxed_in": "r²SCAN+U (U = 2.5 eV on Fe)", "starting_structure": "a calculated one from the Open Quantum Materials Database"}, "ground_state": {"method": "r²SCAN+U", "program": "our DFT code", "energy_above_hull_meV_per_atom": 36, "magnetic_order": "antiferromagnetic"}, "notes_on_the_results": {"notes": ["The rest of the states lies in shells that aren't named, such as most elements' outer s, or in no orbital, as between the atoms. At the conduction-band bottom it is so large that the named shells are a poor description. Most metals' empty p shells aren't projected on, so their neighbours' counts and shares take in part of that weight.", "The remaining notes are on the crystal's structure and ground state.", "The lowest calculated mixture of competing phases rests on the fitted energy of Fe, with which that metal's compounds are usually off by 0.1 eV for each of its atoms, and seldom by over 0.3. Alloys and other metal-rich compounds of Fe are left out in r²SCAN+U, and one of them might lower the mixture.", "The electrons with a U may settle in several states, and this is the lowest that a search found in this cell."]}, "run_times": {"this_property": ["Our DFT code, r²SCAN+U single point with density of states (14 atoms, 7×7×7 k-mesh, 12×12×12 k-mesh for the density of states, spin-polarised): 64 s on 16 vCPUs (AMD EPYC)."]}}